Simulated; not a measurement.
{"material": "Hf0.75Zr0.25O2, stress-free", "wanted": "its permittivity, stiffness and piezoelectric constants", "series": ["Fluorite oxides, in a cell of 32 formula units, stress-free: the host changes"], "method": "Plane-wave PAW DFT in our DFT code, at 0 K, in a neutral periodic cell of 32 formula units, Hf24Zr8O64, with a smooth cutoff centred at 570 eV (510 in HSE06). Structures were searched with the learned potential PET-MAD, and relaxed on the forces of r²SCAN+rVV10. The cations are in one fixed quasi-random arrangement. The cell's edges are relaxed and its angles held, but for the monoclinic one. Values in r²SCAN, PBEsol, LDA and HSE06 are each relaxed again in that functional, on its own lattice. Gaps are between the last filled and the first empty level on four k-points that include Γ, after a search for lower electronic states. Optical permittivities and Born charges are by perturbation theory, on k-points that our DFT code refines. The ions' harmonic response, the stiffness and the Berry phases are by finite differences on the k-point (¼, ¼, ¼), and in HSE06 on those four points.", "definitions": "Permittivities are relative and at fixed strain, stiffnesses are at fixed field, and piezoelectric constants are the proper ones. All are those of one domain, with no part from moving walls, hopping defects or a change of phase. Axes 1, 2 and 3 are x, y and z, which lie along or near each cell's a, b and c. In the polar phase a is the long axis, and c points along the polarisation as counted from the fluorite structure. The tetragonal phase has a cell like the fluorite's, and its fourfold axis is that of its largest shift, which is usually a. d33f is along c, with the plane across it clamped. A mean is a third of the trace. The effective polar frequency is that at which one vibration with all the Born charges' strength would give the ions' part of the permittivity. The shifts are means along axis 3, for a field or a strain along it, and linearity is tested only there. Coordinations are Hoppe's effective ones.", "known_errors": ["Mean errors of r²SCAN+rVV10 against measurements at room temperature, with marks that were set beforehand: monoclinic and polar fluorites' static permittivity, 17% on 4 values (mark 25%); bulk yttria-stabilised zirconia's static permittivity, 21% on 4 values (mark 20%) and 44% on 1 change with doping, which misses; doped tetragonal and cubic films' static permittivity, 41% on 6 values (mark 25%), which misses; yttria-stabilised zirconia's optical permittivity, 9% on 1 value (mark 10%).", "For HfO2 and its alloys alone, the sizes were off by these amounts: static permittivity −31 to +145% (8 values).", "For ZrO2 and its alloys alone, the sizes were off by these amounts: static permittivity −11 to +27% (6 values); optical permittivity +9% (1 value).", "Laboratories differ by up to about half on these permittivities. Stiffnesses, piezoelectric constants, strained films and uncompensated vacancies weren't checked against measurements.", "Against denser k-meshes, in one or two doped cells, the semilocal permittivities, stiffnesses and e33 moved by 0.2% at most, and the shears' e by under 2%, but the one k-point splits tetragonal HfO2's two equal principal values by up to 6%.", "In 16 polar cells VASP, along our DFT code's patterns of shifts, differed on average by 2.9% in the ions' part of ε33, 3.7% in e33 and 0.6% in C33.", "In 3 doped hafnias, the standard deviation between two or three quasi-random arrangements was 0 to 2% in the monoclinic phase's mean static permittivity, 1 to 5% in the polar one's, 18 to 39% in the tetragonal one's and 7 to 43% in e33.", "In 5 doped zirconias, the standard deviation between two or three quasi-random arrangements was 0 to 1% in the monoclinic phase's mean static permittivity, 1 to 10% in the polar one's, 2 to 7% in the tetragonal one's and 3 to 32% in e33."], "doubts": ["Some of these results are doubtful; see the notes after them."], "phases": {"polar orthorhombic (Pca2₁)": {"mean_static_permittivity": {"r²SCAN+rVV10": 21.9, "r²SCAN": 22.6, "PBEsol": 23.2, "LDA": 21.9, "HSE06": 21.7}, "static_permittivity_11_22_33": {"r²SCAN+rVV10": [19.4, 23.8, 22.5], "r²SCAN": [19.8, 24.7, 23.2], "PBEsol": [20.6, 25.7, 23.4], "LDA": [19.5, 24.3, 21.9], "HSE06": [19.0, 23.6, 22.5]}, "mean_optical_permittivity": {"r²SCAN+rVV10": 4.82, "r²SCAN": 4.79, "PBEsol": 5.23, "LDA": 5.25, "HSE06": 4.49}, "e33_C_per_m2": {"r²SCAN+rVV10": -1.46, "r²SCAN": -1.32, "PBEsol": -1.39, "LDA": -1.54, "HSE06": -1.32}, "e31_C_per_m2": {"r²SCAN+rVV10": -1.58, "r²SCAN": -1.84, "PBEsol": -1.53, "LDA": -1.25, "HSE06": -1.87}, "e32_C_per_m2": {"r²SCAN+rVV10": -1.54, "r²SCAN": -1.55, "PBEsol": -1.49, "LDA": -1.44, "HSE06": -1.49}, "e15_C_per_m2": {"r²SCAN+rVV10": -0.24, "r²SCAN": -0.29, "PBEsol": -0.23, "LDA": -0.17, "HSE06": -0.31}, "e24_C_per_m2": {"r²SCAN+rVV10": 0.66, "r²SCAN": 0.66, "PBEsol": 0.71, "LDA": 0.73, "HSE06": 0.57}, "d33_pm_per_V": {"r²SCAN+rVV10": -2.2, "r²SCAN": -1.7, "PBEsol": -2.1, "LDA": -2.7, "HSE06": -1.7}, "d31_pm_per_V": {"r²SCAN+rVV10": -2.4, "r²SCAN": -3.6, "PBEsol": -2.5, "LDA": -1.2, "HSE06": -3.8}, "d32_pm_per_V": {"r²SCAN+rVV10": -2.1, "r²SCAN": -2.0, "PBEsol": -2.1, "LDA": -2.0, "HSE06": -1.7}, "d15_pm_per_V": {"r²SCAN+rVV10": -2.4, "r²SCAN": -3.2, "PBEsol": -2.6, "LDA": -1.7, "HSE06": -3.4}, "d24_pm_per_V": {"r²SCAN+rVV10": 6.9, "r²SCAN": 6.9, "PBEsol": 7.9, "LDA": 7.7, "HSE06": 5.8}, "d33f_pm_per_V": {"r²SCAN+rVV10": -3.64, "r²SCAN": -3.28, "PBEsol": -3.61, "LDA": -3.89, "HSE06": -3.21}, "C11_C22_C33_GPa": {"r²SCAN+rVV10": [405, 412, 400], "r²SCAN": [382, 411, 403], "PBEsol": [388, 394, 383], "LDA": [426, 413, 396], "HSE06": [378, 420, 411]}, "C23_C13_C12_GPa": {"r²SCAN+rVV10": [133, 118, 157], "r²SCAN": [132, 110, 146], "PBEsol": [130, 118, 153], "LDA": [139, 134, 172], "HSE06": [133, 107, 144]}, "C44_C55_C66_GPa": {"r²SCAN+rVV10": [96, 98, 139], "r²SCAN": [95, 92, 134], "PBEsol": [89, 91, 131], "LDA": [94, 100, 142], "HSE06": [98, 90, 133]}, "Hill_bulk_and_shear_moduli_GPa": {"r²SCAN+rVV10": [226, 119], "r²SCAN": [219, 116], "PBEsol": [218, 111], "LDA": [236, 118], "HSE06": [219, 117]}, "gap_eV": {"r²SCAN+rVV10": 4.68, "r²SCAN": 4.67, "PBEsol": 4.12, "LDA": 4.14, "HSE06": 5.84}, "lattice_constants_A": {"r²SCAN+rVV10": [5.241, 5.029, 5.053], "r²SCAN": [5.257, 5.04, 5.069], "PBEsol": [5.235, 5.026, 5.049], "LDA": [5.19, 4.987, 5.006], "HSE06": [5.25, 5.04, 5.067]}, "what_explains_them_in_r²SCAN+rVV10": {"volume_per_cation_site_A3": 33.3, "density_g_per_cm3": 9.409, "by_element": {"Hf": {"coordination": 6.8, "bond_A": 2.133, "bader_charge_e": 2.73, "mean_born_charge_e": 5.23, "shift_against_O_pm_per_MV_per_cm": 0.69, "shift_against_O_pm_per_percent_of_strain": -1.04}, "Zr": {"coordination": 6.8, "bond_A": 2.144, "bader_charge_e": 2.69, "mean_born_charge_e": 5.31, "shift_against_O_pm_per_MV_per_cm": 0.75, "shift_against_O_pm_per_percent_of_strain": -1.12}, "O": {"coordination": 3.4, "bond_A": 2.134, "bader_charge_e": -1.36, "mean_born_charge_e": -2.62}}, "anions'_mean_polar_shift_A": 0.288, "effective_polar_frequency_per_cm": 311, "ions'_part_of_the_permittivity_33": {"linear": 17.7, "between fields of ±1 MV/cm": 17.7}, "with_the_ions_clamped": {"e33_C_per_m2": 0.63, "C33_GPa": 447}, "ions'_part_of_e33_C_per_m2": {"linear": -2.09, "between strains of ±0.5%": -2.09}}}, "tetragonal (P4₂/nmc)": {"mean_static_permittivity": {"r²SCAN+rVV10": 68.9, "r²SCAN": 96.3, "PBEsol": 72.9, "LDA": 50.6, "HSE06": 71.1}, "static_permittivity's_principal_values": {"r²SCAN+rVV10": [17.2, 93.3, 96.2], "r²SCAN": [17.1, 132.1, 139.7], "PBEsol": [18.4, 98.2, 102.2], "LDA": [18.6, 65.8, 67.4], "HSE06": [17.5, 97.8, 98.0]}, "mean_optical_permittivity": {"r²SCAN+rVV10": 4.85, "r²SCAN": 4.82, "PBEsol": 5.28, "LDA": 5.32, "HSE06": 4.54}, "Hill_bulk_and_shear_moduli_GPa": {"r²SCAN+rVV10": [206, 75]}, "gap_eV": {"r²SCAN+rVV10": 4.98, "r²SCAN": 4.99, "PBEsol": 4.37, "LDA": 4.29, "HSE06": 6.12}, "lattice_constants_A": {"r²SCAN+rVV10": [5.184, 5.055, 5.055], "r²SCAN": [5.207, 5.066, 5.067], "PBEsol": [5.171, 5.051, 5.051], "LDA": [5.104, 5.01, 5.01], "HSE06": [5.19, 5.062, 5.062]}, "share_of_Hf_and_Zr_with_eight_bonds_of_those_that_vacancies_allow": {"r²SCAN+rVV10": 1.0, "r²SCAN": 1.0, "PBEsol": 1.0, "LDA": 1.0, "HSE06": 1.0}, "what_explains_them_in_r²SCAN+rVV10": {"volume_per_cation_site_A3": 33.11, "density_g_per_cm3": 9.462, "by_element": {"Hf": {"coordination": 6.6, "bond_A": 2.141, "bader_charge_e": 2.74, "mean_born_charge_e": 5.3, "shift_against_O_pm_per_MV_per_cm": 3.63}, "Zr": {"coordination": 6.7, "bond_A": 2.153, "bader_charge_e": 2.7, "mean_born_charge_e": 5.38, "shift_against_O_pm_per_MV_per_cm": 3.27}, "O": {"coordination": 3.3, "bond_A": 2.144, "bader_charge_e": -1.36, "mean_born_charge_e": -2.66}}, "anions'_mean_tetragonal_shift_along_a_b_c_A": [0.27, 0.0, 0.0], "effective_polar_frequency_per_cm": 162, "ions'_part_of_the_permittivity_33": {"linear": 89.7, "between fields of ±1 MV/cm": 87.8}}}, "monoclinic (P2₁/c)": {"mean_static_permittivity": {"r²SCAN+rVV10": 17.9, "r²SCAN": 18.2, "PBEsol": 18.8, "LDA": 18.0, "HSE06": 17.5}, "static_permittivity's_principal_values": {"r²SCAN+rVV10": [14.6, 18.6, 20.4], "r²SCAN": [15.0, 18.9, 20.8], "PBEsol": [15.4, 19.4, 21.6], "LDA": [14.6, 18.6, 20.7], "HSE06": [14.7, 18.0, 19.8]}, "mean_optical_permittivity": {"r²SCAN+rVV10": 4.66, "r²SCAN": 4.63, "PBEsol": 5.04, "LDA": 5.06, "HSE06": 4.33}, "Hill_bulk_and_shear_moduli_GPa": {"r²SCAN+rVV10": [186, 102]}, "gap_eV": {"r²SCAN+rVV10": 4.4, "r²SCAN": 4.39, "PBEsol": 3.81, "LDA": 3.81, "HSE06": 5.54}, "lattice_constants_A": {"r²SCAN+rVV10": [5.268, 5.099, 5.196], "r²SCAN": [5.303, 5.123, 5.192], "PBEsol": [5.28, 5.106, 5.183], "LDA": [5.221, 5.057, 5.152], "HSE06": [5.307, 5.133, 5.18]}, "what_explains_them_in_r²SCAN+rVV10": {"angles_deg": [90.0, 90.0, 99.2], "volume_per_cation_site_A3": 34.44, "density_g_per_cm3": 9.097, "by_element": {"Hf": {"coordination": 6.7, "bond_A": 2.127, "bader_charge_e": 2.72, "mean_born_charge_e": 5.16, "shift_against_O_pm_per_MV_per_cm": 0.5}, "Zr": {"coordination": 6.7, "bond_A": 2.139, "bader_charge_e": 2.68, "mean_born_charge_e": 5.23, "shift_against_O_pm_per_MV_per_cm": 0.52}, "O": {"coordination": 3.4, "bond_A": 2.131, "bader_charge_e": -1.36, "mean_born_charge_e": -2.59}}, "effective_polar_frequency_per_cm": 348, "ions'_part_of_the_permittivity_33": {"linear": 13.9, "between fields of ±1 MV/cm": 13.9}}}}, "r²SCAN+rVV10_structure_of_the_polar_phase": {"cell_A": [[10.481, 0.0, 0.0], [0.0, 10.059, 0.0], [0.0, 0.0, 10.106]], "fractional_positions": {"Hf": "0.9840 0.9908 0.0004; 0.9841 0.9909 0.5000; 0.0164 0.7589 0.2504; 0.9839 0.4910 0.4994; 0.0162 0.2586 0.7494; 0.7661 0.9903 0.2506; 0.7332 0.7593 0.0007; 0.7337 0.7582 0.4997; 0.7662 0.4917 0.2500; 0.7339 0.2589 0.4997; 0.4833 0.9913 0.0001; 0.5161 0.7588 0.7500; 0.5161 0.7583 0.2498; 0.4836 0.4915 0.0005; 0.4840 0.4909 0.4995; 0.5155 0.2593 0.7502; 0.5161 0.2588 0.2498; 0.2663 0.9913 0.7500; 0.2665 0.9910 0.2500; 0.2344 0.7596 0.0007; 0.2339 0.7586 0.4994; 0.2667 0.4911 0.2500; 0.2339 0.2582 0.9994; 0.2338 0.2586 0.5000", "Zr": "0.0159 0.7591 0.7502; 0.9848 0.4919 0.0007; 0.0162 0.2578 0.2504; 0.7656 0.9920 0.7502; 0.7653 0.4916 0.7501; 0.7342 0.2585 0.0007; 0.4843 0.9916 0.5002; 0.2659 0.4918 0.7500", "O": "0.8668 0.8555 0.8762; 0.8832 0.8552 0.6239; 0.8671 0.8541 0.3750; 0.8830 0.8547 0.1254; 0.9350 0.5889 0.8179; 0.8171 0.5895 0.5671; 0.9347 0.5887 0.3176; 0.8149 0.5898 0.0687; 0.8672 0.3546 0.8740; 0.8834 0.3543 0.6239; 0.8663 0.3557 0.3751; 0.8829 0.3561 0.1254; 0.9347 0.0896 0.8195; 0.8164 0.0893 0.5669; 0.9344 0.0875 0.3185; 0.8161 0.0883 0.0696; 0.6157 0.8947 0.8756; 0.6333 0.8930 0.6249; 0.6176 0.8938 0.3744; 0.6328 0.8953 0.1252; 0.6848 0.6624 0.8192; 0.5667 0.6594 0.5694; 0.6839 0.6604 0.3187; 0.5656 0.6611 0.0688; 0.6155 0.3952 0.8751; 0.6326 0.3941 0.6243; 0.6170 0.3945 0.3748; 0.6324 0.3958 0.1255; 0.6834 0.1618 0.8176; 0.5664 0.1608 0.5693; 0.6841 0.1603 0.3185; 0.5651 0.1605 0.0690; 0.3668 0.8551 0.8749; 0.3826 0.8541 0.6251; 0.3668 0.8541 0.3740; 0.3831 0.8549 0.1248; 0.4353 0.5895 0.8192; 0.3169 0.5892 0.5669; 0.4347 0.5886 0.3181; 0.3158 0.5894 0.0686; 0.3672 0.3547 0.8750; 0.3835 0.3544 0.6241; 0.3671 0.3544 0.3746; 0.3833 0.3548 0.1247; 0.4343 0.0891 0.8186; 0.3157 0.0895 0.5691; 0.4340 0.0889 0.3171; 0.3154 0.0887 0.0682; 0.1178 0.8962 0.8755; 0.1338 0.8954 0.6244; 0.1171 0.8947 0.3750; 0.1330 0.8955 0.1253; 0.1851 0.6614 0.8203; 0.0674 0.6599 0.5677; 0.1844 0.6609 0.3176; 0.0660 0.6625 0.0688; 0.1168 0.3933 0.8746; 0.1326 0.3942 0.6241; 0.1178 0.3954 0.3749; 0.1349 0.3945 0.1247; 0.1845 0.1609 0.8176; 0.0659 0.1604 0.5681; 0.1849 0.1599 0.3194; 0.0661 0.1607 0.0673"}}, "notes_on_the_results": {"doubts": ["The methods disagree widely on the tetragonal phase's mean static permittivity: from 50.6 to 96.3."]}, "run_times": ["one phase's search with PET-MAD, and its r²SCAN+rVV10 relaxations in our DFT code, 3 runs (96 atoms): 67 to 107 s each on 4 vCPUs (AMD EPYC).", "r²SCAN+rVV10 relaxations and responses to fields and strains, for 3 phases, in our DFT code (96 atoms): 4,797 s on 8 vCPUs (AMD EPYC).", "the phases relaxed again in r²SCAN, in our DFT code, with steps from PET-MAD (96 atoms): 198 s on 4 vCPUs (AMD EPYC).", "r²SCAN relaxations and responses to fields and strains, for 3 phases, in our DFT code (96 atoms): 3,133 s on 8 vCPUs (AMD EPYC).", "the phases relaxed again in PBEsol, in our DFT code, with steps from PET-MAD (96 atoms): 140 s on 4 vCPUs (AMD EPYC).", "PBEsol relaxations and responses to fields and strains, for 3 phases, in our DFT code (96 atoms): 1,957 s on 8 vCPUs (AMD EPYC).", "the phases relaxed again in LDA, in our DFT code, with steps from PET-MAD (96 atoms): 153 s on 4 vCPUs (AMD EPYC).", "LDA relaxations and responses to fields and strains, for 3 phases, in our DFT code (96 atoms): 1,791 s on 8 vCPUs (AMD EPYC).", "HSE06 relaxations and responses to fields and strains, for 3 phases, in our DFT code (96 atoms): 437 s on one H200."]}